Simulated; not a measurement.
{"formula": "PdAuBi2", "space_group": "P-3m1", "property": "surface energy and work function", "of": {"face": "(1 0 -1 0)", "termination": "Bi, with PdAu at 1.29 Å beneath it as cut"}, "method": {"name": "r²SCAN on a slab", "program": "dft", "known_error": "In our r²SCAN tests, work functions were 0.2 eV too low on average and up to 0.7 (37 faces of 16 crystals), and five elements' mean surface energies within 21% of measurement; compounds' are untested."}, "notes": ["The surface stress is rough: in our test on one face of a metal, it went from 0.8 to 1.9 N/m with the mesh and the thickness.", "The cut breaks 8.0 Au–Bi (3.00 Å) and 8.0 Pd–Bi (2.87 Å) bonds per nm², for the two new faces together.", "The slab is bare and stoichiometric. A learned potential (PET-OMat) chose its cut and starting positions, from which r²SCAN relaxed it. A reconstruction may have been missed, and no other thickness was tried.", "The values leave out spin–orbit coupling."], "values": {"surface_energy_J_per_m2": 0.57, "work_function_eV": 4.26, "tensile_surface_stress_averaged_over_directions_N_per_m": 0.6, "outer_atoms_move_out_from_slab_middle_A": {"Bi": -0.2}}, "structure": {"cell": {"a": 4.452, "c": 5.634}, "sites": [["Pd", "1a", 0, 0, 0], ["Au", "1b", 0, 0, 0.5], ["Bi", "2d", "1/3", "2/3", 0.225]], "relaxed_in": "r²SCAN", "starting_structure": "a calculated one from the Open Quantum Materials Database", "slab": {"atoms": 16, "thickness_A": 15.4, "surface_cell": {"a": 4.45, "b": 5.63, "gamma": 90.0}}}, "ground_state": {"method": "r²SCAN", "program": "dft", "energy_above_hull_meV_per_atom": 0, "magnetic_order": "none"}, "run_times": {"this_property": ["The learned potential PET-OMat, first guess at the structure, which DFT may not use (4 atoms): 9 s on 4 vCPUs (AMD EPYC).", "The learned potential PET-OMat, screening and relaxations of candidate slabs, 3 runs (at most 112 atoms): from 20 s (1 face) to 2.7 min (12 faces) on 16 vCPUs, summing to 3.6 min.", "r²SCAN relaxation in a fixed cell, 5 runs (cell with vacuum): from 19 s (12 atoms, 81 k-points, 6 steps) to 2.5 min (40 atoms, 30 k-points, 6 steps) on 16 vCPUs, summing to 5.3 min.", "r²SCAN single point, 6 runs: from 22 s (8 atoms, 1,248 k-points) to 2.1 min (40 atoms, 56 k-points, cell with vacuum) on 16 vCPUs (AMD EPYC), summing to 5.4 min.", "r²SCAN single point, 4 runs: from 14 s (4 atoms, 2,028 k-points) to 59 s (4 atoms, 2,210 k-points) on 4 vCPUs (AMD EPYC), summing to 2.6 min.", "Together these used 4.0 vCPU-hours.", "These runs were for 5 cuts of its faces together."]}}